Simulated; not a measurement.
{"what": "Modifying a surface, as before an etch: added H, on bare AlN(10-10)", "coverage": "4 H atoms in the cell, which is 4.3 per nm², or 2/3 for each (1×1) cell of the unreconstructed face", "series": "The coverage changes, through 2, 4, 6, 8, 12 and 18 in the cell.", "method": "Plane-wave PAW DFT in our DFT code, with a smooth cutoff centred on 570 eV, a Γ-centred 2×2 mesh, a dipole correction, and Gaussian smearing of 0.02 eV, extrapolated to zero. Slabs and gases were relaxed in r²SCAN+rVV10. RPBE, rev-vdW-DF2 and HSE06 are single points on the r²SCAN+rVV10 structures and lattice, and of those only rev-vdW-DF2 has dispersion. The cell keeps the untreated lattice, so a modified layer can be strained. Energies have no zero-point, thermal or spin–orbit terms, and none is a barrier. Each slab's energy had a search for lower electronic states, spin-polarised ones included (a lighter one in HSE06). Each gas is the lowest of a few shapes, in each functional's own lowest spin, which needn't be the measured ground state.", "starting_surface": "Al₄₈N₄₈, over 92.6 Å². The slab was cut from the bulk crystal, with 4 bilayers and a bare, relaxed back. The lowest 2 are held.", "search": "Basin hopping with short anneals, on the learned potentials PET-MAD-XS and PET-MAD-S (1.6), which have no spin, tried 6,789 structures, with the added atoms on the surface, in its bonds and beneath it. The lowest structures on like materials and with other added elements were also tried here, first on a learned potential. The surface's own atoms could move, but none was added or lost. A structure didn't count if a molecule had come off (but for a hydride that hydrogen bonds hold), if two like added atoms had bonded, if one lay among the held atoms, or if it stood over 6 Å above the starting top. DFT calculated 16 of them and relaxed 3, with PET-MAD-S choosing the optimiser's steps. The lowest in this cell needn't be the real surface's form, nor one that it can reach.", "known_errors": "This surface's values haven't been checked against measurements. On elemental metals, r²SCAN+rVV10 overbound 14 measured adatoms by a mean 12% of their bonds (0.41 eV), and RPBE erred by 5%. Against nine measured enthalpies of reactions among main-group gases, the bare electronic energies were off by a mean 2% (0.16 eV) in r²SCAN+rVV10, 8% in RPBE, 5% in rev-vdW-DF2 and 2% in HSE06. Against four of tungsten's fluorides, which also lack spin–orbit coupling, r²SCAN+rVV10 overbound by a mean 7% (0.9 eV). Removal energies haven't been checked against measurements, and aren't etch rates. They can jump by several eV between coverages, with how well the hole heals. Of about 1,600 whose remaining atoms another calculation also reached, a fifth were over 10% lower with the rest in its lowest known form. RPBE's removal energies can be far below the others'. In one test each on Si, TiN and HfO₂, relaxing the slabs in RPBE at its own volume raised them by 1, 5 and 19% (up to 0.65 eV), which closed under a fifth of that difference. A second search, twice as hard and from another seed, ended over 0.05 eV a cell above or below the first in 3 of 78 plain overlayers, and in 33 of 76 rebuilt layers. Those 33 differed by a median 3% of the mean reaction energy (0.04 eV), and four by over 10%. On the same structures and one k-point, VASP differed from our DFT code by a mean 0.7% in both 173 reaction energies (0.01 eV) and 100 removal energies (0.03 eV).", "lowest_structure_in_r²SCAN+rVV10": "The added atoms lie on the surface, and break none of its back bonds.", "reaction_energies_eV (negative is downhill)": [{"reaction": "1/2 H₂(g) → H(surface)", "mean_from_the_starting_surface": {"r²SCAN+rVV10": -0.94, "RPBE": -0.78, "rev-vdW-DF2": -0.87, "HSE06": -0.94}, "methods_on_its_sign": "they agree", "mean_from_2_to_4_in_the_cell": {"r²SCAN+rVV10": -1.04, "RPBE": -0.87, "rev-vdW-DF2": -0.96, "HSE06": -1.04}}, {"reaction": "H(g) → H(surface)", "mean_from_the_starting_surface": {"r²SCAN+rVV10": -3.28, "RPBE": -3.07, "rev-vdW-DF2": -3.3, "HSE06": -3.21}, "methods_on_its_sign": "they agree"}], "taking_off_an_atom": {"about": "The energy to take one atom of the surface into the gas, alone or with ligands from within 5 Å. PET-MAD-S ranked up to 12 unlike atoms that have enough within that reach, mostly with only their own and the nearest others, and DFT relaxed what the easiest of those left behind. That had no further search, so each value is an upper bound on its reaction's energy in this cell. A lone atom was taken from a modified site. Bonds and moves are net changes, since a like atom can drop into the hole. Only these products were tried.", "from_this_surface": [{"leaves_as": "NH₃(g)", "its_unpaired_electrons_in_r²SCAN+rVV10": 0, "energy_eV": {"r²SCAN+rVV10": 6.09, "RPBE": 4.86, "rev-vdW-DF2": 5.73, "HSE06": 5.72}, "methods_on_the_sign": "they agree", "bonds_cut": {"Al–N": 3, "Al–H": 2}, "its_ligands": "It had 1 of its 3 ligands, and took 2 from other atoms.", "atoms_tried": 3, "largest_move_of_the_rest_Å": 0.17}]}, "the_modified_layer": {"about": "All in r²SCAN+rVV10, as means over each group. For the surface's own atoms, two numbers are the values before and after the modification. Bonds are judged by distance. A back bond joins two of the starting surface's atoms, other than H and terminal groups, and counts as broken once it's 25% longer or another atom has gone into it. ICOHP (more negative for a stronger covalent bond, and not a bond energy) and the bond order ICOBI come from our DFT code's own, still provisional projection, and compare only between bonds of the same elements. Bader's charges are left out where their basins are in doubt. Löwdin's depend on the projection, and show only trends.", "added_atoms": [{"atoms": "2 H, bonded to 1 Al", "height_over_those_Å": 1.52, "Bader_charge_e": -0.78, "Löwdin_charge_e": -0.23, "H–Al": {"length_Å": 1.601, "ICOHP_eV": -5.64, "ICOBI": 0.83}}, {"atoms": "2 H, bonded to 1 N", "height_over_those_Å": 0.97, "Bader_charge_e": 0.38, "Löwdin_charge_e": 0.33, "H–N": {"length_Å": 1.023, "ICOHP_eV": -8.59, "ICOBI": 0.85}}], "lowest_and_highest_added_atom_over_the_starting_top_Å": [0.96, 1.62], "mean_distance_to_the_nearest_like_added_atom_Å": {"H": 2.35}, "the_surface's_atoms": [{"atoms": "2 Al, bonded to 1 H of the added atoms", "rise_Å": 0.29, "Bader_charge_e": [2.43, 2.45], "change_of_Löwdin_charge_e": -0.22, "back_bonds_an_atom": {"before": 3.0, "kept": 3.0}, "kept_back_bonds": {"to": "N", "length_Å": [1.81, 1.896], "ICOHP_eV": [-6.41, -5.17], "ICOBI": [0.776, 0.591]}}, {"atoms": "2 N, bonded to 1 H of the added atoms", "rise_Å": -0.01, "Bader_charge_e": [-2.42, -2.07], "change_of_Löwdin_charge_e": 0.08, "back_bonds_an_atom": {"before": 3.0, "kept": 3.0}, "kept_back_bonds": {"to": "Al", "length_Å": [1.804, 1.89], "ICOHP_eV": [-6.81, -5.45], "ICOBI": [0.797, 0.582]}}], "broken_back_bonds_in_the_cell": 0}, "levels_eV": {"about": "The edges are the highest filled and lowest empty levels on the mesh, from the vacuum over the top face. The whole slab's are often states of its untreated back, so the upper half's take only levels with a third or more of their weight above about the starting slab's middle, and can jump by 1 eV or more as a level crosses that share. They are a thin slab's, which may be surface states, and aren't the bulk's ionisation energy or electron affinity.", "edges": {"r²SCAN+rVV10": {"before": {"whole_slab": [-5.83, -2.68], "upper_half": [-5.83, -2.68]}, "after": {"whole_slab": [-6.25, -2.99], "upper_half": [-6.27, -2.45]}}, "HSE06": {"before": {"whole_slab": [-6.3, -2.43], "upper_half": [-6.3, -2.43]}, "after": {"whole_slab": [-6.76, -2.77], "upper_half": [-6.76, -2.2]}}}, "rise_of_the_vacuum_level_over_the_held_atoms'_potential": {"r²SCAN+rVV10": 0.42, "RPBE": 0.42, "rev-vdW-DF2": 0.37, "HSE06": 0.45}}, "other_structures": {"others_that_r²SCAN+rVV10_relaxed_to_within_0.01_to_0.2_eV_a_cell": 0, "some_with_other_sites_or_bonds (which needn't be the next lowest)": [{"r²SCAN+rVV10_energy_above_this_one_eV_a_cell": 1.23, "added_atoms": "2 H bonded to 1 Al; 2 H bonded to 1 N. Broken bonds of the surface's own: 2. New ones: 2."}]}, "structure": {"about": "Relaxed in r²SCAN+rVV10, in Cartesian Å, and without its 48 deepest atoms.", "cell": [[10.556, 0.0, 0.0], [-4.685, 8.773, 0.0], [0.0, 0.0, 28.0]], "added": ["H -1.91 6.88 12.48", "H 0.43 2.49 12.48", "H -0.85 4.88 11.82", "H 1.49 0.50 11.82"], "others": ["Al -2.14 7.30 10.95", "Al 0.20 2.92 10.95", "N 7.14 3.13 10.86", "N 4.38 1.66 10.86", "N 2.04 6.04 10.86", "N 4.80 7.51 10.86", "N -0.69 4.59 10.85", "N 1.65 0.20 10.85", "Al 5.63 5.97 10.66", "Al 5.21 0.11 10.66", "Al 7.97 1.58 10.66", "Al 2.86 4.49 10.66", "Al 5.48 2.91 10.11", "Al 3.14 7.30 10.11", "Al 8.18 4.37 10.04", "Al 5.83 8.76 10.04", "Al 2.77 1.49 10.04", "Al 0.43 5.87 10.04", "N 4.59 4.59 10.03", "N 6.93 0.20 10.03", "N -3.22 6.06 10.01", "N -0.88 1.68 10.01", "N 1.83 3.13 10.01", "N -0.51 7.51 10.01", "N 5.75 2.42 8.22", "N 3.41 6.80 8.22", "N -2.06 3.88 8.22", "N 3.00 0.95 8.22", "N 0.66 5.33 8.22", "N -4.40 8.27 8.22", "Al -3.51 6.60 8.20", "Al -0.80 8.05 8.20", "Al -1.16 2.22 8.20", "Al 1.54 3.66 8.20", "Al 4.30 5.13 8.18", "Al 6.64 0.75 8.18", "Al 6.84 3.66 7.35", "Al 4.10 2.20 7.34", "Al 1.76 6.58 7.34", "Al 4.50 8.05 7.34", "Al -0.98 5.13 7.33", "Al 1.36 0.74 7.33", "N 5.95 5.34 7.33", "N 8.29 0.95 7.33", "N 0.86 8.26 7.33", "N 3.20 3.87 7.33", "N -1.87 6.80 7.31", "N 0.47 2.41 7.31"]}, "run_times": ["r²SCAN+rVV10 relaxation of the starting surface in our DFT code, with other functionals' single points (96 atoms): 544 s on 16 vCPUs (Intel Xeon).", "r²SCAN+rVV10 relaxations of a gas in our DFT code, with other functionals' single points, 3 runs (1 to 4 atoms): 29 to 164 s each on 8 vCPUs (AMD EPYC).", "relaxations with the treatment undone, on the learned potential PET-MAD-S (1.6): 56 s on 16 vCPUs (Intel Xeon).", "HSE06 single points in our DFT code, from r²SCAN+rVV10's states (96 atoms): 525 s on 32 vCPUs (AMD EPYC 9755).", "basin hopping on the learned potentials PET-MAD-XS and PET-MAD-S (1.6), 2 runs (100 atoms): 842 to 1,313 s each on 16 vCPUs (AMD EPYC, Intel Xeon).", "r²SCAN+rVV10 relaxations of a coverage's candidates in our DFT code, with other functionals' single points (100 atoms): 2,068 s on 16 vCPUs (Intel Xeon).", "relaxations with a learned potential, and not DFT, 3 runs (100 atoms): 1 s each on one shared H100.", "r²SCAN+rVV10 relaxations of the surfaces that products leave behind, in our DFT code, with other functionals' single points (96 atoms): 1,320 s on 16 vCPUs (AMD EPYC).", "HSE06 single points in our DFT code, from r²SCAN+rVV10's states (100 atoms): 34 s on one H100."]}